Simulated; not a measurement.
{"formula": "La2Ir7", "space_group": "R-3m", "property": "optical response and colour of a metal", "method": {"name": "r²SCAN", "program": "dft", "known_error": "In our tests on 21 metals, its reflectance near 633 nm missed the measured one by 4 percentage points in the median, but by 19 to 28 in copper, TiN and AuAl₂, and in an earlier test by 38 in VN."}, "notes": ["The spectrum is that of independent particles, without local fields or spin–orbit coupling. The free electrons' damping isn't calculated, but taken as 0.1 eV. The transitions between bands are smeared by 0.1 eV, and their lifetimes, which would smooth peaks and dips, are left out.", "A reflectance is a flat surface's at normal incidence, and the colour is that of its mirror reflection in daylight. They and ε are means over polarisations. The film is free-standing and has that mean ε, and the sunlight is AM1.5G. The sphere is far smaller than the wavelength, and a value for a range is a mean over photon energy.", "r²SCAN misplaces the f levels of La, so the transitions from or to them are unreliable.", "The lowest plasmon is taken as the first energy at which ε₁ rises through zero with an ε₂ under 2, or under 5 if that zero is sharp."], "values": {"unscreened_plasma_energy_of_free_electrons_eV": 3.0, "least_unscreened_plasma_energy_over_polarisations_eV": 2.58, "polarisation_of_plasmon_and_onset": "across c", "lowest_plasmon_eV": null, "interband_onset_eV": null, "reflectance_percent": {"450 nm": 59, "550 nm": 65, "633 nm": 65, "650 nm": 65}, "permittivity_at_633_nm": {"ε1": -7.1, "ε2": 33}, "interband_ε2": {"0.5 eV": 125, "0.75 eV": 64, "1 eV": 49, "1.25 eV": 43, "1.5 eV": 43, "2 eV": 32, "3 eV": 16, "5 eV": 9.3}, "plasmonic_quality_−ε1/ε2_at_633_nm": 0.21, "colour_CIELAB": {"L*": 84, "a*": -2, "b*": 5, "C*": 5}, "sunlight_absorbed_by_an_opaque_piece_percent": 34, "daylight_through_a_10_nm_film_percent": 15, "width_of_hyperbolic_range_eV": 0.0, "absorption_of_a_small_sphere_in_water_um2_per_um3": {"400 to 700 nm": 12, "700 to 1350 nm": 3.4}, "mean_interband_ε2_from_800_to_2500_nm": 57}, "structure": {"cell": {"a": 5.37, "c": 39.526}, "sites": [["La", "6c", 0, 0, 0.3526], ["La", "6c", 0, 0, 0.4497], ["Ir", "3a", 0, 0, 0], ["Ir", "6c", 0, 0, 0.112], ["Ir", "6c", 0, 0, 0.2221], ["Ir", "9d", 0.5, 0, 0.5], ["Ir", "18h", 0.1654, 0.8346, 0.9418]], "relaxed_in": "r²SCAN", "starting_structure": "a calculated one from the Materials Project"}, "ground_state": {"method": "r²SCAN", "program": "dft", "energy_above_hull_meV_per_atom": 20, "magnetic_order": "none"}, "notes_on_the_results": {"notes": ["The free electrons' plasma energy is 3.00 eV (3.2 across c and 2.6 along c). The plasmon is given for light polarised across c, where the crystal conducts best. That polarisation's ε₁ first rises through zero at 1.18 eV, but with an ε₂ of 41 that is too damped to count as a plasmon. That polarisation has no plasmon up to 24 eV.", "For light polarised across c, the ε₂ of the transitions between bands is already over 1 at 0.3 eV, the lowest energy that is looked at, so no onset is given.", "At 633 nm, depending on the polarisation, it reflects 62% across c and 71% along c, a contrast of 9 points.", "The absorption of a small sphere of it in water has no strong, clear peak between 0.5 and 5 eV, but rises to 58 μm² per μm³ by 5 eV. The sphere's plasmon needs ε₁ near −3.5 and a small ε₂.", "From 1.36 eV to 1.53 eV, ε₁ is negative for one polarisation and positive for another, and that is the widest of several such stretches. But to count as hyperbolic it has to be larger in size than ε₂ in both, and no such range is 0.05 eV wide. Within that stretch it comes nearest at 1.44 eV, where ε is −2.5 + 41i across c and 3.2 + 50i along c."]}, "run_times": {"this_property": ["r²SCAN single point with independent-particle optics (18 atoms, 242 k-points, 214 empty bands): 44 min on 16 vCPUs (AMD EPYC)."]}}